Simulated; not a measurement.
{"formula": "Sr3GeO5", "space_group": "I4cm", "property": "Pockels effect", "method": {"name": "r²SCAN perturbation theory for χ⁽²⁾, the Raman tensors, the Born charges and the vibrations at Γ, in a clamped cell at 0 K and at low optical frequency", "program": "The DFT code, with our own scripts for combining those by Veithen, Gonze and Ghosez's formula", "known_error": "In our tests on ten bulk crystals with gaps over 1.5 eV in r²SCAN, a main entry was typically 16% from the measured one and 0.6 to 1.3 times it, but three or four times off against films of AlN and GaN, and other entries were rougher."}, "notes": ["r is in Voigt's notation, with x, y and z along a, b and c. Symmetry gives the entries that aren't listed, and all change sign in the inverted crystal.", "Each largest value is over all polarisations of the light and directions of the field. The field's sense, which isn't given, is the one that makes r positive, and its parts' signs follow that.", "A field E changes the refractive index n by −n³rE/2.", "The remaining notes are on the crystal's structure and ground state.", "The gap in r²SCAN is typically 20 to 30% too narrow, by our tests."], "caution": "The crystal's structure or ground state is in some doubt; see the notes after the results.", "values": {"largest_r_pm_per_V": 4.1, "largest_n3r_pm_per_V": 25.6, "largest_n3r_over_the_permittivity_along_the_field_pm_per_V": 0.93, "of_the_largest_r": {"light_polarised": "at θ = 90° from z, at any φ", "field": "along c", "electrons_part_pm_per_V": 0.15, "ions_part_pm_per_V": 3.95, "clamped_permittivity_along_the_field": 27.5, "vibrations_that_give_most": [{"frequency_cm-1": 79, "part_pm_per_V": 3.72, "kinetic_energy": "71% on Sr and 22% on O"}]}, "r_pm_per_V": {"r13": 4.1, "r33": -2.04, "r51": 1.14}, "electrons_parts_pm_per_V": {"r13": 0.15, "r33": -0.32, "r51": 0.15}, "ions_parts_pm_per_V": {"r13": 3.95, "r33": -1.72, "r51": 0.99}, "refractive_indices_for_light_polarised": {"across c": 1.842, "along c": 1.859}}, "structure": {"cell": {"a": 6.878, "c": 11.27}, "sites": [["Sr", "4a", 0, 0, 0], ["Sr", "8c", 0.1804, 0.6804, 0.2411], ["Ge", "4b", 0.5, 0, 0.4899], ["O", "4a", 0, 0, 0.2303], ["O", "8c", 0.1406, 0.6406, 0.5869], ["O", "8c", 0.1407, 0.6407, 0.8928]], "relaxed_in": "r²SCAN", "starting_structure": "a calculated one from the Materials Project"}, "ground_state": {"method": "r²SCAN", "program": "dft", "energy_above_hull_meV_per_atom": 24, "magnetic_order": "none"}, "notes_on_the_results": {"notes": ["The electrons' response keeps r²SCAN's own gap, which is about 3.5 eV on its k-mesh, though a mesh can miss the band edges. The cell is clamped, as above its acoustic resonances, so the part that a piezoelectric strain adds is left out.", "The product n³r is largest for about the same light and field as r.", "The ratio of n³r to the clamped permittivity along the field is largest for about the same light and field as r.", "The remaining notes are on the crystal's structure and ground state.", "Another structure of this formula, one from the Materials Project in space group P4/ncc, lies 18 meV per atom below the crystal."]}, "run_times": {"this_property": ["r²SCAN DFPT Raman tensors and χ⁽²⁾ with their ground state (18 atoms, 3×3×3 k-mesh, further k-points of its own for the field's response): 78 s on 16 vCPUs (AMD EPYC).", "r²SCAN DFPT Γ-point phonons, permittivity and Born charges with their ground state (18 atoms, 32 k-points, further k-points of its own for the field's response): 42 s on 16 vCPUs (AMD EPYC).", "Together these used 32 vCPU-minutes."]}}